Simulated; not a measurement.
{"formula": "Lu5In3", "space_group": "P6_3/mcm", "property": "relaxed structure and ground state", "method": {"name": "SCAN", "program": "VASP 6.6.1", "in_general": "The crystal is relaxed with density functional theory in VASP, a plane-wave PAW code, using SCAN, a meta-GGA functional, with spin. DFT starts from a learned potential's guess (PET-MAD or PET-OMat) where that lies near the starting structure, and from the starting structure too where the guess goes far. A few collinear magnetic orders are tried wherever a moment survives, and the relaxation keeps the starting symmetry unless such an order lowers it. All this is at 0 K, for perfectly ordered crystals, without zero-point energy, spin–orbit coupling, a Hubbard U or long-range dispersion forces. VASP gives the energies, forces and stresses, and our own optimiser moves the atoms and the cell, with the stress corrected for the finite cutoff."}, "values": {"volume_Å3_per_atom": 26.18, "density_g_per_cm3": 9.67, "formation_energy_eV_per_atom": -0.477, "band_gap_eV": 0.0, "magnetic_order": "none"}, "structure": {"cell": {"a": 8.758, "c": 6.306}, "sites": [["Lu", "4d", "1/3", "2/3", 0], ["Lu", "6g", 0.2362, 0, 0.25], ["In", "6g", 0.5998, 0, 0.25]], "relaxed_in": "SCAN", "starting_structure": "a calculated one from the Materials Project", "before_relaxation": {"space_group": "P6_3/mcm", "cell": {"a": 8.863, "c": 6.501}, "sites": [["Lu", "4d", "1/3", "2/3", 0], ["Lu", "6g", 0.2491, 0, 0.25], ["In", "6g", 0.6073, 0, 0.25]]}}, "notes_on_the_results": {"notes": ["Relaxed Lu₅In₃: space group P6_3/mcm, 16 atoms in the primitive cell, 26.18 Å³ per atom, 9.67 g/cm³", "Neighbours: Lu1 has 6 In at 3.10 Å and 8 Lu (2 at 3.15 and 6 at 3.77 Å). Lu2 has 5 In (2 at 3.05, 1 at 3.18 and 2 at 3.46 Å) and 10 Lu (2 at 3.58 and 8 at 3.77 Å). In has 9 Lu at 3.05 to 3.46 Å and 2 In at 3.61 Å.", "Formation energy: −0.477 eV per atom, from hcp Lu (space group P6_3/mmc, ferromagnetic in SCAN, unlike the real metal) and tetragonal In (space group I4/mmm).", "Magnetism: no moments. No lower state came from starting with parallel or opposed spins. The first, coarse run had moments, which died in the relaxation.", "Band gap (SCAN): none, so it is a metal. The density of states at the Fermi level, averaged over about 0.1 eV, is 1.12 per eV per atom."]}, "run_times": {"this_calculation": ["VASP, SCAN single point, 3 runs (16 atoms, light settings): from 18 min (12 k-points, spin-polarised) to 26 min (96 k-points) on 4 vCPUs (AMD EPYC), summing to 67 min.", "VASP, SCAN single point, 8 runs: from 16 min (16 atoms, 80 k-points, spin-polarised, light settings) to 3.7 h (32 atoms, 48 k-points, spin-polarised, light settings) on 16 vCPUs, summing to 6.5 h.", "The learned potential PET-OMat, finite-difference Hessian to precondition DFT's relaxation (16 atoms): 9 s on 4 vCPUs (AMD EPYC).", "VASP, SCAN relaxation (16 atoms, 80 k-points, spin-polarised, 10 steps): 5.0 h on 32 vCPUs (Intel Xeon).", "VASP, SCAN single point with band energies (16 atoms, 175 k-points, bands at 47 k-points): 36 min on 16 vCPUs (AMD EPYC).", "Together these used 279 vCPU-hours."]}}